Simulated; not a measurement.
{"formula": "Ag2BiTe3", "space_group": "P2_1/m", "property": "relaxed structure and formation energy", "method": {"name": "r²SCAN+rVV10", "program": "dft", "known_error": "On layered crystals in our tests, it missed measured formation enthalpies by 0.08 eV per atom and volumes by 1.9% on average. Its competing phases and elements may have used any of our builds. Put on one zero, their energies agreed within 0.13 meV per atom in nine of ten, but about one magnetic run in fifty ended in another state."}, "notes": ["A learned potential took the relaxation's first steps, and DFT finished it. No distortion of lower symmetry was looked for, except any that an order of spins or orbitals brings, so the crystal may be unstable against one.", "The values with spin–orbit coupling rest on a further run, with no atom moved. All the others leave it out. In our tests on four compounds of Pb, formation energies lay 0.12 eV per atom below measured enthalpies on average without the coupling, and 0.03 below with it.", "The hull is built from a list of measured and predicted phases of these elements, in the same method. Most of those were relaxed by a learned potential and then loosely by DFT, which in a few left the potential's cell as it was.", "In our tests the cohesive energies of 22 transition metals missed by 0.4 eV per atom on average, and a compound carries its elements' errors in proportion.", "Without spin–orbit coupling, which lowers free atoms of Tl, Pb, Bi and Po, the cohesive energy is too high.", "The states at the Fermi level are averaged over about 0.1 eV.", "A label such as Ag1 counts that element's sites, in the structure's order.", "The formation energy is relative to fcc Ag, rhombohedral Bi and trigonal Te.", "Our list of phases has no other structure of this formula, so none was compared."], "structure": {"cell": {"a": 7.646, "b": 4.36, "c": 10.617, "beta": 93.56}, "sites": [["Ag", "2e", 0.0584, 0.25, 0.4122], ["Ag", "2e", 0.5654, 0.25, 0.0869], ["Bi", "2e", 0.2528, 0.25, 0.7038], ["Te", "2e", 0.624, 0.25, 0.8271], ["Te", "2e", 0.7145, 0.25, 0.5239], ["Te", "2e", 0.9389, 0.25, 0.15]], "relaxed_in": "r²SCAN+rVV10", "before_relaxation": {"source": "a calculated one from the Alexandria database", "space_group": "P2_1/m", "cell": {"a": 7.941, "b": 4.452, "c": 10.587, "beta": 92.86}, "sites": [["Ag", "2e", 0.0562, 0.25, 0.4111], ["Ag", "2e", 0.5697, 0.25, 0.0921], ["Bi", "2e", 0.2514, 0.25, 0.7018], ["Te", "2e", 0.6122, 0.25, 0.8244], ["Te", "2e", 0.7229, 0.25, 0.5289], ["Te", "2e", 0.9329, 0.25, 0.15]]}}, "values": {"formation_energy_eV_per_atom": -0.03, "energy_above_hull_meV_per_atom": 122, "cohesive_energy_eV_per_atom": 2.76, "band_gap_eV": 0.0, "states_at_fermi_level_per_eV_per_atom": 0.43, "unenhanced_sommerfeld_coefficient_mJ_per_K2_per_mol_of_atoms": 1.01, "density_g_per_cm3": 7.59, "volume_Å3_per_atom": 29.44, "magnetic_order": "none", "formation_energy_with_spin_orbit_eV_per_atom": -0.004, "band_gap_with_spin_orbit_eV": 0.0, "states_at_fermi_level_with_spin_orbit_per_eV_per_atom": 0.48, "dimensions_of_bonding": 2, "is_polar": false, "nearest_neighbours_Å": {"Ag–Te": 2.8, "Bi–Te": 3.05}, "neighbours": {"Ag1": "4 Te (2 at 2.84, 1 at 2.88 and 1 at 2.95 Å), 2 Ag at 3.04 Å and 3 Bi (1 at 3.35 and 2 at 3.40 Å) [AgTe₄ tetrahedron, angles 99 to 117°]", "Ag2": "4 Te (2 at 2.80, 1 at 2.82 and 1 at 2.89 Å), 2 Ag at 2.99 Å and 2 Bi at 3.35 Å [AgTe₄ tetrahedron, angles 91 to 117°]", "Bi": "5 Te (1 at 3.05, 2 at 3.10 and 2 at 3.28 Å) and 5 Ag (3 at 3.35 and 2 at 3.40 Å)", "Te1": "3 Ag (2 at 2.80 and 1 at 2.82 Å), 1 Bi at 3.05 Å and 1 Te at 3.33 Å", "Te2": "3 Ag (2 at 2.84 and 1 at 2.95 Å), 2 Bi at 3.28 Å and 1 Te at 3.33 Å", "Te3": "2 Ag at 2.88 and 2.89 Å and 2 Bi at 3.10 Å"}, "lowest_mixture_of_other_formulas": [{"formula": "Ag2Te", "space_group": "P2_1/c", "share_of_atoms": 0.5, "formation_energy_eV_per_atom": -0.081, "structure_is_from": "the Materials Project"}, {"formula": "Bi2Te3", "space_group": "R-3m", "share_of_atoms": 0.417, "formation_energy_eV_per_atom": -0.268, "structure_is_from": "the Materials Project"}, {"formula": "Te", "share_of_atoms": 0.083}], "energy_above_that_mixture_meV_per_atom": 122}, "notes_on_the_results": {"notes": ["Through its 4 Te, Ag1 shares edges with 2 Ag and 3 Bi, and corners with 3 Ag (Ag–Te–Ag 100 to 118°) and 2 Bi. Through its 4 Te, Ag2 shares edges with 2 Ag and 2 Bi, and corners with 3 Ag (Ag–Te–Ag 102 to 118°) and 1 Bi. Through its 5 Te, Bi shares edges with 5 Ag and 2 Bi, and corners with 3 Ag.", "The strongest bonds, judged by their lengths, form layers, and the shortest contact between those is Te–Te at 3.33 Å.", "No lower state came from starting with parallel spins."]}, "run_times": {"relaxation_and_ground_state": ["The learned potential PET-MAD, first guess at the structure, which DFT may not use (12 atoms): 11 s on 4 vCPUs (AMD EPYC).", "r²SCAN+rVV10 single point (12 atoms, 24 k-points, spin-polarised): 26 s on 4 vCPUs (Intel Xeon).", "r²SCAN+rVV10 single point, 3 runs (12 atoms, 96 k-points, light settings): from 7 s to 13 s (both of those: spin-polarised) on 16 vCPUs, summing to 27 s.", "r²SCAN+rVV10 relaxation, 2 runs (12 atoms): 20 s (240 k-points, 6 steps) and 44 s (120 k-points, 10 steps) on 16 vCPUs.", "r²SCAN+rVV10 single point with band energies (12 atoms, 126 k-points, bands at 189 k-points): 11 s on 16 vCPUs (AMD EPYC).", "r²SCAN+rVV10 single point with density of states (12 atoms, 72 k-points, 576-point k-mesh for the density of states): 44 s on 16 vCPUs (Intel Xeon).", "r²SCAN+rVV10+SOC single point with density of states (12 atoms, 72 k-points, 576-point k-mesh for the density of states): 78 s on 16 vCPUs (Intel Xeon).", "Together these used 62 vCPU-minutes."]}}